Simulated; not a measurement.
{"formula": "Rb2AgBiF6", "space_group": "P2_1/c", "property": "refractive index and optical absorption", "method": {"name": "r²SCAN with spin–orbit coupling, by independent particles, with the shift that would give HSE06's gap without the coupling, and without excitons, local fields or phonons", "program": "dft", "known_error": "In our tests it missed 15 measured gaps of compounds of Tl, Pb or Bi by 0.4 eV on average, mostly too low, and eight refractive indices were 4% too high."}, "notes": ["Each transition is smeared by 0.1 eV, which limits how well an onset is placed.", "The remaining notes are on the crystal's structure and ground state.", "r²SCAN puts Cu's and Ag's filled d levels too high, so such a compound's gap is typically 1 to 2 eV too narrow, and can close.", "With spin–orbit coupling a gap in r²SCAN is usually too narrow, so it needn't be nearer the real one than the gap without."], "structure": {"cell": {"a": 6.435, "b": 6.572, "c": 11.108, "beta": 124.84}, "sites": [["Rb", "4e", 0.2376, 0.0422, 0.7489], ["Ag", "2a", 0, 0, 0], ["Bi", "2d", 0.5, 0, 0.5], ["F", "4e", 0.1809, 0.1995, 0.4619], ["F", "4e", 0.258, 0.7223, 0.4558], ["F", "4e", 0.3376, 0.0275, 0.2587]], "relaxed_in": "r²SCAN", "starting_structure": "a calculated one from the Open Quantum Materials Database"}, "values": {"refractive_index_at_long_wavelengths": 1.63, "electronic_permittivity": 2.65, "refractive_index_at_589_nm": 1.66, "birefringence_at_long_wavelengths": 0.003, "birefringence_at_589_nm": 0.003, "abbe_number": 26, "onset_of_direct_absorption_at_1_per_μm_eV": 4.38, "onset_above_band_gap_eV": 0.41, "onset_of_direct_absorption_at_10_per_μm_eV": 4.48, "direct_absorption_at_589_nm_per_μm": 0, "efficiency_of_an_ideal_solar_cell_0.5_μm_thick_by_direct_absorption_percent": 0.0}, "ground_state": {"method": "r²SCAN", "program": "dft", "energy_above_hull_meV_per_atom": 37, "magnetic_order": "none"}, "notes_on_the_results": {"notes": ["Every transition is moved up by 1.21 eV, which without the coupling would make the least direct gap 4.97 eV, as in HSE06. The coupling narrows r²SCAN's least direct gap by 0.65 eV, to 3.11 eV, which the shift makes 4.32 eV. It narrows r²SCAN's band gap by 0.46 eV, and the same change turns the 4.42 eV in HSE06 into 3.97 eV.", "The polarisations' onsets lie close together: their spread, from where one reaches 1 per μm to where all do, is 0.02 eV.", "Up to 11 eV, the mean ε₂, smoothed by 0.1 eV, has 6 peaks, of which the lowest in energy and the most prominent are 2.4 at 4.6 eV, 2.3 at 5.9 eV, 1.8 at 7.8 eV and 2.0 at 8.5 eV.", "Without the coupling, by the same functional and shift, absorption would reach 1 per μm at 5.02 eV, which is 0.60 eV above its band gap of 4.42 eV; the index at 589 nm would be 1.63; the Abbe number would be 35.2; a film's efficiency would be 0.0%."]}, "run_times": {"this_property": ["r²SCAN single point (20 atoms, 24 k-points): 15 s on 4 vCPUs (Intel Xeon).", "HSE06 single point with band energies (20 atoms, 18 k-points, bands at 9 k-points): 57 s on 16 vCPUs (Intel Xeon).", "r²SCAN+SOC single point with band energies (20 atoms, 24 k-points, with a search for the band edges over many further k-points): 39 s on 16 vCPUs (Intel Xeon).", "r²SCAN+SOC single point with independent-particle optics (20 atoms, 80 k-points, 640-point k-mesh for the optics, 338 bands): 21 min on 16 vCPUs (Intel Xeon).", "r²SCAN single point with independent-particle optics (20 atoms, 80 k-points, 640-point k-mesh for the optics, 169 bands): 59 s on 16 vCPUs (Intel Xeon).", "r²SCAN single point with independent-particle optics (20 atoms, 48 k-points, 24-point k-mesh for the optics, 169 bands, k·p interpolation between the k-points): 1.8 min on 4 vCPUs (Intel Xeon).", "Together these used 6.3 vCPU-hours."]}}